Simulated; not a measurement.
{"formula": "Cu2MgSiS4", "space_group": "I-42m", "property": "dielectric response", "method": {"name": "r²SCAN perturbation theory, at 0 K", "program": "dft"}, "notes": ["Our six compounds of Cu had electronic permittivities 15 to 38% too high.", "The indices and the reflectance, at normal incidence, hold well below the gap and above the vibrations, and the polarisability is by Clausius and Mossotti's relation. A single permittivity is a mean over directions, and the single index and the reflectance follow from the mean electronic permittivity. The principal indices are listed lowest first, and the birefringence is their spread.", "Tensors have x along a and y in the plane of a and b, and a Born tensor is that of the atom at its site's listed position, with a row for each direction of the field.", "The listed frequencies are harmonic, at Γ and transverse, with each degenerate set given once. Stability away from Γ wasn't calculated.", "The static permittivity is for a cell that keeps its shape, so it leaves out any part from a piezoelectric strain.", "The remaining notes are on the crystal's structure and ground state.", "r²SCAN puts Cu's and Ag's filled d levels too high, so such a compound's gap is typically 0.6 to 1.1 eV too narrow, and can close."], "caution": "Some of these results are doubtful; see the notes after them.", "structure": {"cell": {"a": 5.391, "c": 10.228}, "sites": [["Cu", "4d", 0, 0.5, 0.25], ["Mg", "2a", 0, 0, 0], ["Si", "2b", 0, 0, 0.5], ["S", "8i", 0.2249, 0.2249, 0.3742]], "relaxed_in": "r²SCAN", "starting_structure": "a calculated one from the Open Quantum Materials Database"}, "values": {"static_permittivity": 8.2, "electronic_permittivity": 6.06, "ionic_permittivity": 2.14, "refractive_index": 2.46, "principal_refractive_indices": [2.432, 2.432, 2.52], "birefringence": 0.088, "reflectance_below_the_gap": 0.178, "electronic_polarisability_Å3_per_formula_unit": 22.3, "static_permittivity_tensor": [[8.2, 0, 0], [0, 8.2, 0], [0, 0, 8.21]], "electronic_permittivity_tensor": [[5.91, 0, 0], [0, 5.91, 0], [0, 0, 6.35]], "born_charges_e": [{"site": "Cu", "mean": 0.61, "tensor": [[0.64, -0.1, 0], [0.1, 0.64, 0], [0, 0, 0.56]]}, {"site": "Mg", "mean": 2.18, "tensor": [[2.35, 0, 0], [0, 2.35, 0], [0, 0, 1.85]]}, {"site": "Si", "mean": 2.98, "tensor": [[2.7, 0, 0], [0, 2.7, 0], [0, 0, 3.54]]}, {"site": "S", "mean": -1.6, "tensor": [[-1.58, -0.54, 0.19], [-0.54, -1.58, 0.19], [0.36, 0.36, -1.63]]}], "infrared_active_frequencies_cm-1": [90, 116, 152, 181, 226, 283, 333, 362, 488, 503], "permittivity_that_each_adds": [0.12, 0.0, 0.0, 0.15, 0.26, 0.22, 0.52, 0.14, 0.42, 0.32], "other_optical_frequencies_cm-1": [87, 282, 294, 313, 386], "highest_polar_longitudinal_frequency_cm-1": 543}, "ground_state": {"method": "r²SCAN", "program": "dft", "energy_above_hull_meV_per_atom": 3, "magnetic_order": "none"}, "notes_on_the_results": {"notes": ["The k-mesh may be coarse for the vibrations. It wasn't refined further, since a small error in their forces would change the static permittivity by under 4%.", "Of the 2.14 that the ions add to the mean permittivity, 0.52 comes from the vibration at 333 cm⁻¹ (kinetic energy 57% Mg and 42% S), 0.42 from that at 488 cm⁻¹ (60% Si and 40% S) and 0.32 from that at 503 cm⁻¹ (64% Si and 36% S). The lowest vibration that adds 0.1 or more is at 90 cm⁻¹ (44% Cu, 33% S and 21% Mg), and adds 0.12. The polar vibrations' mean frequency, weighted by what each adds and taken over inverse squares, is 246 cm⁻¹.", "The lowest optical vibration's kinetic energy is 92% Cu, and the highest one's 64% Si and 36% S."], "on_the_method": {"known_error": "In our tests against measurements, in r²SCAN, electronic permittivities over 5, in transition metals' compounds, were typically 16% too high (12 crystals), and static ones under 20 in those compounds were 13% off (10, mostly measured at room temperature)."}}, "run_times": {"this_property": ["r²SCAN DFPT Γ-point phonons, permittivity and Born charges with their ground state (8 atoms, 5×5×5 k-mesh, further k-points of its own for the field's response): 21 s on 16 vCPUs (AMD EPYC)."]}}